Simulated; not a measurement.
{"formula": "Sr8CuAg2", "space_group": "Cm", "property": "magnetic ground state among collinear orders", "method": {"name": "r²SCAN", "program": "dft", "known_error": "On metals with no moment on V to Ni or in an f shell in our tests, it told rightly whether a magnet has a net moment or is an antiferromagnet in 4 of 7, gave moments to 7 of 18 that have no magnetic order, and made weak magnets' moments several times too large. Its competing phases and elements may have used any of our builds. Put on one zero, their energies agreed within 0.13 meV per atom in nine of ten, but about one magnetic run in fifty ended in another state."}, "notes": ["The moments are spins alone, and a site's is that within a sphere whose radius is about 0.4 of its atom's shortest bond.", "The polarisation is averaged over about 0.1 eV.", "r²SCAN can give a metal moments that are too large, or that the real one lacks, and can choose the wrong order."], "caution": "Some of these results are doubtful; see the notes after them.", "values": {"magnetic_order": "ferromagnetic", "kind_of_order_is_decided_in_this_method": false, "net_moment_μB_per_formula_unit": 0.68, "magnetisation_T": 0.017, "site_moments_μB": {"Cu": 0.04}, "spin_polarisation_at_fermi_level_percent": 17, "list_of_orders": [{"order": "parallel spins", "energy_meV_per_magnetic_atom": 0}, {"order": "no moments", "energy_meV_per_magnetic_atom": 59}]}, "structure": {"cell": {"a": 9.689, "b": 14.136, "c": 7.154, "beta": 108.74}, "sites": [["Sr", "2a", 0, 0, 0], ["Sr", "2a", 0.2801, 0, 0.616], ["Sr", "4b", 0.1363, 0.3015, 0.792], ["Sr", "4b", 0.3482, 0.3693, 0.4003], ["Sr", "4b", 0.43, 0.1336, 0.1812], ["Cu", "2a", 0.6475, 0, 0.0345], ["Ag", "4b", 0.1472, 0.1849, 0.3201]], "relaxed_in": "r²SCAN", "starting_structure": "a calculated one from the Alexandria database"}, "ground_state": {"method": "r²SCAN", "program": "dft", "energy_above_hull_meV_per_atom": 95}, "notes_on_the_results": {"notes": ["By their coarse meshes of k-points, the list's energies can be several meV off.", "The magnetic order is undecided, since no order with opposed spins was tried. The values are for parallel spins.", "This is the lowest state found from two collinear starts. The list's distances and energies, per Cu, are from rougher runs with fewer k-points, on the structure relaxed from parallel spins. With the two compared states relaxed and with the full k-points, the best other state lies 56 meV per Cu higher. Most of the moment lies outside the spheres of the atoms that count as magnetic, so these energies aren't couplings between those atoms' spins."]}}